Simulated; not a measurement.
{"formula": "KAc2NpO6(O2)", "space_group": "P2/m", "property": "refractive index and optical absorption", "method": {"name": "r²SCAN by independent particles, moved to HSE06's gap, without excitons, local fields, phonons or spin–orbit coupling", "program": "dft", "known_error": "In our tests on 54 crystals with direct gaps over 1.2 eV, it missed the refractive index measured below the gap by 3% on average, while Abbe numbers were about a quarter too high, and absorption near the edge was often only half the measured."}, "notes": ["The onsets share the error of HSE06's gap. In our three tests on gaps that end in an empty f level, HSE06 without spin–orbit coupling lay 0 to 1.1 eV above the measured optical gap.", "Coordinates of k are in the reciprocal axes of the conventional cell.", "The remaining notes are on the crystal's structure and ground state.", "Where empty 5f levels set the gap, that in r²SCAN can be far narrower than a hybrid functional's, and we haven't tested it against measurement."], "caution": "Some of these results are doubtful; see the notes after them.", "structure": {"cell": {"a": 4.247, "b": 8.719, "c": 5.517, "beta": 97.31}, "sites": [["K", "1a", 0, 0, 0], ["Ac", "2l", 0.5, 0.2773, 0.5], ["Np", "1b", 0, 0.5, 0], ["O", "2m", 0.4712, 0, 0.6324], ["O", "2n", 0.4239, 0.5, 0.2162], ["O", "4o", 0.0511, 0.3186, 0.7717]], "relaxed_in": "r²SCAN", "starting_structure": "a calculated one from the Alexandria database"}, "values": {"refractive_index_at_long_wavelengths": 2.04, "electronic_permittivity": 4.16, "refractive_index_at_589_nm": 2.14, "refractive_index_at_589_nm_by_polarisation": {"at 20° from a": 2.11, "along b": 2.13, "at 27° from c": 2.16}, "birefringence_at_long_wavelengths": 0.078, "birefringence_at_589_nm": 0.053, "abbe_number": null, "onset_of_direct_absorption_at_1_per_μm_eV": 3.07, "onset_above_band_gap_eV": 0.66, "onset_of_direct_absorption_at_10_per_μm_eV": 3.33, "direct_absorption_at_589_nm_per_μm": 0, "efficiency_of_an_ideal_solar_cell_0.5_μm_thick_by_direct_absorption_percent": 4.1}, "ground_state": {"method": "r²SCAN", "program": "dft", "energy_above_hull_meV_per_atom": 92, "magnetic_order": "none"}, "notes_on_the_results": {"notes": ["Every transition is moved up by 1.56 eV, which makes the least direct gap 2.41 eV, as in HSE06. That is also its band gap.", "The transition across r²SCAN's least direct gap, at the zone-boundary point k = (0.5, 0, 0), is forbidden or nearly so: its Kane energy 2|p|²/m is under 0.01 eV. No transition at that point up to 3.0 eV higher has a mean Kane energy of 1 eV.", "Direct absorption that is under 1 per μm, but can still matter in a thick piece, begins at the least direct gap of 2.41 eV.", "Some polarisation reaches 1 per μm at 3.03 eV, and at 3.22 eV all of them do, a spread of 0.19 eV. The first polarisation lies at 3° from a and the last nearly perpendicular to the ab plane, 89° apart.", "Up to 9 eV, the mean ε₂, smoothed by 0.1 eV, has peaks of 2.1 at 3.5 eV, 3.5 at 4.4 eV, 3.3 at 7.1 eV and 2.6 at 8.6 eV.", "The mean index rises by 0.0974 from 656 to 486 nm, for an Abbe number of 11.7, which doesn't count, since the crystal absorbs at or near those wavelengths.", "Sunlight (AM1.5G) offers 7.4 mA/cm² above the band gap of 2.41 eV, of which a film 500 nm thick on a mirror, with no reflection at its front, absorbs 2.1. With only the radiative loss of a perfect absorber with that gap, a film's efficiency would be 4.1%. That is as uncertain as the absorption near the edge.", "The shift exceeds the gap that it corrects, so the strength of the absorption near the edge is uncertain. With an empty 5f shell, the real absorption can begin far under HSE06's gap. UO₃'s begins about 1 eV under it (Wei et al., Chem. Sci. 16, 6744, 2025), and uranyl salts absorb from 2.5 eV (Skrodzki et al., Sci. Rep. 8, 11629, 2018), though our HSE06 gives UO₂F₂ a gap of 5.0 eV. If p, d or f levels of Np form a band edge, spin–orbit coupling mixes them, which can brighten a weak or forbidden transition, though not one that parity forbids, and can shrink the spread between polarisations. r²SCAN misplaces the f levels of Np, so the transitions from or to them are unreliable.", "Spin–orbit coupling, which is left out, narrows the least direct gap by 0.15 eV, and may move the onsets by as much."]}, "run_times": {"this_property": ["HSE06 single point with band energies (12 atoms, 84 k-points, bands at 6 k-points): 9.9 min on 16 vCPUs (Intel Xeon).", "r²SCAN single point with independent-particle optics, 2 runs (12 atoms, 168 k-points): 64 s (1 k-point for the optics, 53 empty bands) and 17 min (78 empty bands, k·p interpolation between the k-points) on 4 vCPUs (Intel Xeon).", "Together these used 3.8 vCPU-hours."]}}